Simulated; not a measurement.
{"formula": "Mo3Sb7", "space_group": "Im-3m", "property": "sound speeds, the Debye temperature, and rough estimates of the thermal conductivity", "method": {"name": "Christoffel's equation for sound, starting from the crystal as relaxed in PBEsol", "program": "dft", "run_in": "PBEsol", "by_quantity": ["Debye temperature, longitudinal speed of sound, transverse speed of sound: PBEsol, from the elastic constants"], "in_general": "The elastic constants, from strained cells in the ground state's own method, give the speeds and the Debye temperature. Cahill's model gives the conductivity of a glass, and Slack's formula a rough one for the crystal, with no scattering calculated and the anharmonicity guessed from Poisson's ratio. In our test on 51 measured crystals, with r²SCAN's elastic constants, Slack's was typically off by a factor of 2.6, either way. The ground state's own program gives the stresses. Our own scripts fit the elastic constants to them, and apply the published formulas."}, "values": {"longitudinal_sound_speed_of_a_polycrystal_in_km/s": 4.79, "shear_sound_speed_of_a_polycrystal_in_km/s": 2.59, "Debye_mean_of_the_sound_speeds_in_km/s": 2.89, "highest_sound_speed_in_any_direction_in_km/s": 4.92, "lowest_sound_speed_in_any_direction_in_km/s": 2.35, "acoustic_impedance_of_a_polycrystal_in_MRayl": 41.8, "Debye_temperature_from_the_elastic_constants_in_K": 308, "least_lattice_thermal_conductivity_at_300_K_by_Cahill's_model_in_W/(m_K)": 0.66, "lattice_thermal_conductivity_at_300_K_by_Slack's_formula_in_W/(m_K)": null}, "structure": {"cell": {"a": 9.538}, "sites": [["Mo", "12e", 0.3424, 0, 0], ["Sb", "12d", 0.25, 0, 0.5], ["Sb", "16f", 0.1612, 0.1612, 0.1612]], "relaxed_in": "PBEsol", "starting_structure": "a calculated one from the Alexandria database"}, "notes_on_the_results": {"notes": ["Sound, from the elastic constants by the DFT code's PBEsol: in a polycrystal 4.79 km/s lengthwise and 2.59 in shear, from a bulk modulus of 122 GPa, a shear modulus of 58.6 GPa and a density of 8.73 g/cm³. Its acoustic impedance is 41.8 MRayl.", "The three waves' speeds in km/s are 4.63, 2.76 and 2.76 along a. Over all directions they range from 2.35 to 4.92.", "Debye temperature: 308 K, from a mean speed of 2.89 km/s, which is over the single crystal's directions and weights the slowest waves most.", "Cahill's model gives 0.66 W/(m K) at 300 K for the conductivity that its lattice would have as a glass, which is roughly the least that it could have.", "In PBEsol it is a metal, whose electrons carry and scatter heat, so Slack's estimate is left out."]}, "run_times": {"this_calculation": ["PBEsol relaxation in a fixed cell for the elastic constants, 2 runs (20 atoms, 8×8×8 k-mesh): 2.4 min (6 steps) and 4.2 min (7 steps) on 16 vCPUs."]}}